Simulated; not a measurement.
{"formula": "SrLaAgS3", "space_group": "Pnma", "property": "spin–orbit splittings at the band edges", "method": {"name": "r²SCAN with spin–orbit coupling", "program": "dft", "known_error": "In our tests on 11 semiconductors with no atom heavier than tellurium, r²SCAN's split-off energies were typically 5% under the measured ones (in Carrier and Wei, arXiv:cond-mat/0403409), while its gaps are usually too narrow, and its spin splittings have had only one test against measurement (Sakano et al., arXiv:1205.3005)."}, "notes": ["The bands, and so the gap, were made self-consistent with spin–orbit coupling, with no atom moved.", "The crystal has an inversion, which with time reversal keeps every level twofold, so no band's spins are split.", "The remaining notes are on the crystal's structure and ground state.", "r²SCAN+rVV10 puts Cu's and Ag's filled d levels too high, so such a compound's gap is typically 0.6 to 1.1 eV too narrow, and can close."], "structure": {"cell": {"a": 10.84, "b": 4.144, "c": 13.128}, "sites": [["Ag", "4c", 0.2321, 0.25, 0.2268], ["Sr", "4c", 0.2919, 0.25, 0.5001], ["La", "4c", 0.0165, 0.25, 0.7303], ["S", "4c", 0.0418, 0.25, 0.1175], ["S", "4c", 0.2571, 0.25, 0.8388], ["S", "4c", 0.4009, 0.25, 0.0964]], "relaxed_in": "r²SCAN+rVV10", "starting_structure": "a calculated one from the Open Quantum Materials Database"}, "values": {"r²SCAN_gap_without_the_coupling_eV": 2.22, "r²SCAN_gap_with_the_coupling_eV": 2.21, "valence_top_at": "Γ", "conduction_bottom_at": "Γ", "valence_spin_splitting_meV": 0, "valence_spin_splitting_coefficient_α_eV_Å": 0, "conduction_spin_splitting_meV": 0, "conduction_spin_splitting_coefficient_α_eV_Å": 0}, "ground_state": {"method": "r²SCAN+rVV10", "program": "dft", "energy_above_hull_meV_per_atom": 37, "magnetic_order": "none"}, "notes_on_the_results": {"notes": ["Without the coupling, neither edge is a threefold level that lies clear of the other bands, so no split-off energy is given."]}, "run_times": {"this_property": ["r²SCAN single point (24 atoms, 20 k-points): 16 s on 4 vCPUs (AMD EPYC).", "r²SCAN single point (24 atoms, 72 k-points): 13 s on 16 vCPUs (AMD EPYC).", "r²SCAN single point with band energies (24 atoms, 20 k-points, bands at 42 k-points): 20 s on 16 vCPUs (AMD EPYC).", "r²SCAN single point with band energies (24 atoms, 20 k-points, bands at 4 k-points): 20 s on 4 vCPUs (AMD EPYC).", "r²SCAN+SOC single point with band energies (24 atoms, 20 k-points, with a search for the band edges over many further k-points): 32 s on 16 vCPUs (AMD EPYC).", "Together these used 20 vCPU-minutes."]}}